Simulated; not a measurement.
{"formula": "C24H30O18P6Tb2", "space_group": "P-1", "property": "relaxed structure and formation energy", "method": {"name": "r²SCAN+rVV10", "program": "our DFT code", "known_error": "On molecular and organic crystals with hydrogen in our tests, none with a Hubbard U, it put 14 formation energies 0.1 eV per atom below their measured enthalpies, and made volumes 5% too small, on average. Its competing phases and elements may have used any of our builds. Put on one zero, their energies agreed within 0.13 meV per atom in nine of ten, but about one magnetic run in fifty ended in another state."}, "notes": ["The hull is built from a list of measured and predicted phases of these elements, in the same method. Most of those were relaxed by a learned potential and then loosely by DFT, which in a few left the potential's cell as it was.", "The formation energy leaves out zero-point energy, which matters with so much hydrogen.", "An organic compound can lie far above the hull and still keep, since its bonds change only over high barriers.", "The groups are judged by their atoms' distances, and leave out bonds to metals.", "A label such as H1 counts that element's sites, in the structure's order.", "Our list of phases has no other structure of this formula, so none was compared.", "Tb is calculated as trivalent, with its 4f electrons held in the core, so their moment and levels are left out. Its PAW file is pslibrary's, regenerated with an added f projector that was set by agreement with VASP.", "Holding 4f in the core leaves false steps in formation energy from one lanthanide to the next. In our tests against measurement, and relative to La₂O₃, the sesquioxides in plain r²SCAN are bound too weakly by 0.4 eV for each Pr, 0.25 for Nd and 0.1 for Sm, and too strongly by up to 0.1 for Tb to Er and 0.2 for Tm. Gd's and Lu's, with 4f in the valence, are 0.15 and 0.2 too weak on that scale. The steps are smaller in alloys. The energy above the hull mostly cancels these steps. A frozen 4f shell overstates the lanthanides' contraction. In our r²SCAN tests against measured cells, insulators' volumes were typically 2% too large with Pr or Nd and 1 to 2% too small with Dy to Tm, against 0.5% too large with Y, La or Lu. Tb's filled 4f level can really lie above the anions' bands, and narrow the gap greatly. Tb₂O₃'s measured optical gap is 3.8 eV (quoted by Gillen et al., arXiv:1208.0503), while in our test HSE06 gave 5.1 with Tb's 4f shell frozen.", "The gap in r²SCAN+rVV10 is usually too narrow, unless a real 4f level lies inside it."], "values": {"formation_energy_eV_per_atom": -0.934, "energy_above_hull_meV_per_atom": 87, "band_gap_eV": 4.16, "gap_is_direct": false, "least_direct_gap_eV": 4.24, "density_g_per_cm3": 2.25, "volume_Å3_per_atom": 10.23, "magnetic_order_without_4f_moments": "none", "covalent_groups_of_non_metals_per_formula_unit": {"C8H10O6P2": 3}, "dimensions_of_bonding": 3, "is_polar": false, "nearest_neighbours_Å": {"H–O": 0.99, "H–C": 1.08, "C–C": 1.39, "P–O": 1.51, "Tb–O": 2.21}, "neighbours": {"Tb": "6 O at 2.21 to 2.34 Å [TbO₆ octahedron, angles 82 to 102°]", "H1, H3, H4, H5, H6, H7, H8, H9, H11, H12, H14 and H15": "1 C at 1.08 to 1.10 Å", "H2, H10 and H13": "1 O at 0.99 to 1.01 Å, facing 1 O at 1.57 to 1.64 Å (O–H···O 172 to 173°)", "C1, C2, C5, C7, C10 and C12": "1 H at 1.08 to 1.09 Å and 2 C at 1.39 to 1.40 Å (C–C–C 120 to 122°)", "C3, C8 and C9": "3 C at 1.39 to 1.51 Å", "C4, C6 and C11": "2 H at 1.09 to 1.10 Å (107 to 108° apart), 1 C at 1.50 to 1.51 Å and 1 P at 1.79 to 1.80 Å (C–C–P 112 to 113°)", "P1, P2 and P3": "3 O at 1.51 to 1.61 Å and 1 C at 1.79 to 1.80 Å", "O1, O3, O4, O5, O6 and O7": "1 P at 1.51 to 1.53 Å and 1 Tb at 2.21 to 2.34 Å", "O2, O8 and O9": "1 H at 0.99 to 1.01 Å and 1 P at 1.57 to 1.61 Å"}, "lowest_mixture_of_other_formulas": [{"formula": "CH4", "space_group": "I-43m", "share_of_atoms": 0.469, "formation_energy_eV_per_atom": -0.258, "structure_is_from": "the Materials Project"}, {"formula": "TbP3O9", "space_group": "C222_1", "share_of_atoms": 0.325, "formation_energy_eV_per_atom": -2.772, "structure_is_by_analogy": true}, {"formula": "C", "share_of_atoms": 0.206}], "energy_above_that_mixture_meV_per_atom": 87}, "structure": {"cell": {"a": 8.929, "b": 9.316, "c": 12.034, "alpha": 67.91, "beta": 70.1, "gamma": 64.64}, "sites": [["Tb", "2i", 0.1579, 0.2023, 0.0065], ["H", "2i", 0.0388, 0.7465, 0.4985], ["H", "2i", 0.1025, 0.938, 0.7797], ["H", "2i", 0.0911, 0.867, 0.6057], ["H", "2i", 0.125, 0.3968, 0.3148], ["H", "2i", 0.173, 0.5416, 0.6938], ["H", "2i", 0.184, 0.0818, 0.4346], ["H", "2i", 0.2455, 0.7391, 0.3082], ["H", "2i", 0.2944, 0.5904, 0.2314], ["H", "2i", 0.3033, 0.2508, 0.6022], ["H", "2i", 0.3299, 0.8377, 0.9969], ["H", "2i", 0.3861, 0.4294, 0.7037], ["H", "2i", 0.3688, 0.9552, 0.7023], ["H", "2i", 0.416, 0.658, 0.894], ["H", "2i", 0.3967, 0.4687, 0.4359], ["H", "2i", 0.4206, 0.1854, 0.3166], ["C", "2i", 0.0208, 0.6382, 0.4996], ["C", "2i", 0.0708, 0.4424, 0.396], ["C", "2i", 0.0933, 0.5825, 0.3942], ["C", "2i", 0.1907, 0.674, 0.2826], ["C", "2i", 0.2236, 0.8391, 0.5587], ["C", "2i", 0.2873, 0.5509, 0.7009], ["C", "2i", 0.2754, 0.9606, 0.4633], ["C", "2i", 0.3409, 0.6826, 0.5964], ["C", "2i", 0.4455, 0.9306, 0.4045], ["C", "2i", 0.4366, 0.2254, 0.5578], ["C", "2i", 0.4997, 0.9366, 0.6975], ["C", "2i", 0.4891, 0.3476, 0.4634], ["P", "2i", 0.0584, 0.8275, 0.1776], ["P", "2i", 0.242, 0.5837, 0.8484], ["P", "2i", 0.4888, 0.0666, 0.1552], ["O", "2i", 0.0112, 0.2577, 0.8669], ["O", "2i", 0.0888, 0.0572, 0.7439], ["O", "2i", 0.1027, 0.751, 0.8552], ["O", "2i", 0.1588, 0.931, 0.0753], ["O", "2i", 0.1907, 0.4438, 0.9458], ["O", "2i", 0.3051, 0.1177, 0.1522], ["O", "2i", 0.3946, 0.0935, 0.8773], ["O", "2i", 0.4154, 0.5796, 0.8567], ["O", "2i", 0.4388, 0.7909, 0.9396]], "relaxed_in": "r²SCAN+rVV10", "before_relaxation": {"source": "a measured one from the Crystallography Open Database", "space_group": "P-1", "cell": {"a": 9.091, "b": 9.475, "c": 12.119, "alpha": 67.66, "beta": 70.57, "gamma": 64.58}, "sites": [["Tb", "2i", 0.1617, 0.1985, 0.0061], ["H", "2i", 0.0061, 0.7437, 0.4939], ["H", "2i", 0.09, 0.9503, 0.7758], ["H", "2i", 0.1058, 0.8668, 0.582], ["H", "2i", 0.1364, 0.3947, 0.3338], ["H", "2i", 0.1746, 0.5609, 0.6809], ["H", "2i", 0.197, 0.0605, 0.4215], ["H", "2i", 0.2329, 0.7279, 0.3118], ["H", "2i", 0.2724, 0.5989, 0.2418], ["H", "2i", 0.3284, 0.2483, 0.5865], ["H", "2i", 0.3488, 0.8301, 0.9787], ["H", "2i", 0.3627, 0.4533, 0.694], ["H", "2i", 0.3821, 0.9643, 0.6971], ["H", "2i", 0.3975, 0.6488, 0.8754], ["H", "2i", 0.4208, 0.4435, 0.4305], ["H", "2i", 0.4326, 0.1641, 0.3171], ["C", "2i", 0.0042, 0.6434, 0.4956], ["C", "2i", 0.0811, 0.4391, 0.4011], ["C", "2i", 0.0869, 0.5851, 0.3948], ["C", "2i", 0.1814, 0.6772, 0.2842], ["C", "2i", 0.2212, 0.842, 0.5473], ["C", "2i", 0.2755, 0.5609, 0.6955], ["C", "2i", 0.276, 0.9581, 0.4525], ["C", "2i", 0.3332, 0.6887, 0.5927], ["C", "2i", 0.4433, 0.9286, 0.4017], ["C", "2i", 0.444, 0.2242, 0.5529], ["C", "2i", 0.4981, 0.9429, 0.6987], ["C", "2i", 0.4996, 0.3401, 0.4598], ["P", "2i", 0.0559, 0.8334, 0.1774], ["P", "2i", 0.229, 0.585, 0.8438], ["P", "2i", 0.4944, 0.0678, 0.1529], ["O", "2i", 0.0135, 0.2436, 0.8706], ["O", "2i", 0.088, 0.0533, 0.7472], ["O", "2i", 0.0918, 0.7465, 0.8537], ["O", "2i", 0.1592, 0.9315, 0.0807], ["O", "2i", 0.1849, 0.4421, 0.935], ["O", "2i", 0.3161, 0.1241, 0.1441], ["O", "2i", 0.3935, 0.0887, 0.8793], ["O", "2i", 0.3963, 0.5803, 0.8564], ["O", "2i", 0.4297, 0.7948, 0.9341]]}}, "measured": ["Measured at 150 K: a = 9.091 Å, b = 9.475 Å, c = 12.119 Å, α = 67.66°, β = 70.57° and γ = 64.58° (Yang et al., Dalton transactions, 2021; COD 7706156). The relaxed volume is 4.1% smaller. In the measured cell, the relaxed fractional coordinates put every atom but H within 0.18 Å of its measured place, and every H within 0.38 Å. A measured place of H is often rough, above all where it was found with X-rays, which hardly see H and put it too near the atom that it is bonded to."], "notes_on_the_results": {"notes": ["DFT reaches this structure both by itself and after a learned potential has taken the relaxation's first steps. No distortion of lower symmetry was looked for, except any that an order of spins or orbitals brings, so the crystal may be unstable against one.", "Through its 6 O, Tb shares corners with 6 P. Through its 1 C and 3 O, each P shares corners with 2 Tb.", "The formation energy is relative to hcp Tb (taken without spin, though weak 5d moments would lower that metal by about 20 meV per atom in r²SCAN with 4f frozen), H₂ molecules, graphite, black P (measured enthalpies usually start from red P or else from white P, which lies higher) and O₂ molecules.", "No moments survive from a start with parallel spins.", "The band gap is indirect, from the zone-boundary point k = (0.5, 0, 0) to the zone-boundary point k = (0, 0.5, 0). The least direct gap lies at Γ. Here k is in the reciprocal axes of the conventional cell."]}, "run_times": {"relaxation_and_ground_state": ["The learned potential PET-OMat, first guess at the structure, which DFT may not use (80 atoms): 54 s on 4 vCPUs (AMD EPYC).", "Our DFT code, r²SCAN+rVV10 single point, 3 runs (80 atoms): from 19 s (12 k-points, spin-polarised) to 41 s (60 k-points) on 16 vCPUs (AMD EPYC), summing to 81 s.", "Our DFT code, r²SCAN+rVV10 relaxation, 2 runs (80 atoms, 12 k-points): 34 s (11 steps) and 41 s (12 steps) on 16 vCPUs (AMD EPYC).", "Our DFT code, r²SCAN+rVV10 single point with band energies, 3 runs (80 atoms, 12 k-points): from 33 s (bands at 30 k-points) to 44 s (bands at 70 k-points) on 16 vCPUs (AMD EPYC), summing to 2.0 min.", "Together these used 77 vCPU-minutes."]}}